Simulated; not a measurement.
{"material": "amorphous SiO₂/largely crystalline HfO₂ with an oxide layer of 50% In and 50% Sc", "family": "dipole layers between amorphous silica and largely crystalline hafnia", "design": {"dopant": "In", "codopant": "Sc", "share": 50}, "added_cations_1e14_per_cm2": {"In": 3.63, "Sc": 3.63}, "method": "Learned potentials made this structure. NEP89 quenched the two films, and PET-MAD relaxed them, and then, with every mass set to 25 u, melted the middle of the stack at 5000 K, held it at 3200 K for 4.5 ps, cooled it to 1400 K in 9 ps and then to 100 K, and relaxed it. r²SCAN at 500 eV (PAW, Γ point, dipole correction) then relaxed it for up to 12 steps, towards 0.12 eV/Å. Atoms tagged 0 stayed where the potentials put them, and those tagged 2 moved as one body. The undoped stacks' and crystalline oxides' values were calculated beforehand in the DFT code, with the same PAW files. A threshold shift is the vacuum step of a blank, which is the same stack with a layer of HfO₂, less this stack's.", "check_against_measurements": "This method missed its check: for six elements, differences between mean shifts were 0.32 V off, where 0.25 was allowed and predicting no change gives 0.44. That supports a large change's direction, and not its size. The other quantities are unchecked. No measured shift was compared for In. Measured with Sc alone, in other stacks: −0.05 V for a whole film of its oxide, with fixed charge taken out (Adachi et al., ECS Transactions 11(4), 157, 2007).", "limits": "There is no silicon channel, gate metal or fixed charge, and the layer was put at the interface by hand. The potentials have no explicit long-range electrostatics. PET-MAD's energies favour large dipoles more than r²SCAN's do, so it probably exaggerates differences between layers. The slab's free faces can set its gap. The melt's height is fixed by an assumed volume for each oxide, which the added thickness mostly repeats.", "note": "This is one small glass. Its step scatters from glass to glass by 0.6 to 1.2 V, depending on the layer, so only the mean of many is a prediction. A state's shares are as the DFT code divides it among the atoms, and another division would give other shares.", "zero_of_the_shifts": "The blank only adds HfO₂ to HfO₂, which should shift nothing, yet its vacuum step lies 0.26 ± 0.05 V from that of the stack with no layer, for an unknown cause. So the zero of these shifts is unsure by about that much, and those from the blank were mostly more negative than the measured ones. This layer's mean shift is negative from the blank and positive from the stack with no layer, so the calculation doesn't show which way it moves a threshold.", "threshold_shift_of_all_cells_V": {"mean": -0.08, "standard_error": 0.066, "cells": 127, "mean_from_the_stack_with_no_layer": 0.192}, "r2SCAN": {"vacuum_step_hafnia_less_silica_eV": -1.689, "slab_gap_eV": 3.528, "highest_filled_state_shares": {"O": 0.95, "Si": 0.03, "Hf": 0.0, "Sc": 0.0, "In": 0.02}, "lowest_empty_state_shares": {"O": 0.52, "Si": 0.03, "Hf": 0.17, "Sc": 0.03, "In": 0.24}, "threshold_shift_V": 0.105, "largest_force_left_eV_per_angstrom": 0.092, "dopants": {"In": {"effective_coordination_number": 4.63, "oxygen_bond_angstrom": 2.108, "share_of_its_oxygens_on_Si": 0.63, "share_of_its_oxygens_on_Hf": 0.37}, "Sc": {"effective_coordination_number": 4.82, "oxygen_bond_angstrom": 2.089, "share_of_its_oxygens_on_Si": 0.65, "share_of_its_oxygens_on_Hf": 0.41}}, "Si_O_Si_bridges": 39, "oxygens_on_one_Si": 18, "O_O_bonds": 0}, "structure_from_the_learned_potentials": {"cell_angstrom": [10.5, 10.5, 29.0], "elements": "O O Si O O O O Si O O O Si O O O Si O Si Si O O O O O O O Si O Si Si O O O Si O O Si O Si O Si O O O O Si O O Si O Si O O O O Si O O Si O O Si Si O O Si Si O Si Si O O O Hf O Hf O Hf Hf Hf Hf Hf O O O O O Hf O O O O O O O Hf O Hf O Hf O Hf O O Hf O Hf O Hf O O O Hf O O O O Hf O O O O O Hf O Hf Hf O O O Hf O Hf O O O O Hf O Hf O O O O O O Sc Sc Sc O In O O O O O O O O O In In Sc In", "tags": "01110110011110011111010011011001010100000110011000001100011110110000110111122212122222121112121122212221112212111122212212121121121111112222212111111111111111111111", "positions_angstrom": [[8.967, 6.445, 8.321], [5.459, 7.658, 12.202], [2.037, 6.001, 13.186], [5.028, 6.779, 9.842], [9.405, 0.626, 8.207], [1.205, 9.359, 15.172], [9.604, 4.677, 10.527], [9.169, 3.607, 6.452], [5.308, 5.463, 5.494], [5.387, 1.388, 15.045], [7.321, 0.784, 9.769], [0.637, 8.716, 13.731], [5.819, 9.789, 11.061], [7.286, 8.563, 8.085], [1.901, 3.538, 7.734], [1.278, 2.23, 13.476], [2.213, 1.373, 12.405], [2.053, 4.357, 9.094], [8.874, 0.222, 9.665], [2.682, 9.711, 9.868], [4.008, 9.13, 7.574], [3.629, 4.71, 9.292], [6.119, 5.39, 7.926], [0.86, 5.498, 8.995], [4.512, 10.057, 13.397], [0.383, 1.532, 14.606], [3.455, 10.267, 8.569], [3.431, 5.892, 15.925], [5.636, 9.223, 12.556], [6.698, 5.622, 6.374], [3.082, 10.198, 5.412], [1.158, 5.398, 14.466], [2.336, 0.606, 7.746], [5.566, 2.95, 15.412], [7.866, 4.524, 6.027], [4.252, 3.483, 16.293], [9.377, 0.523, 6.58], [7.292, 7.122, 6.019], [1.704, 3.716, 6.132], [3.676, 7.601, 5.278], [1.979, 0.696, 6.151], [2.574, 2.942, 14.209], [1.218, 5.591, 11.876], [3.804, 6.419, 7.458], [4.608, 0.813, 9.092], [5.237, 5.239, 13.311], [9.878, 0.892, 10.699], [8.884, 2.026, 6.128], [8.414, 7.812, 8.996], [9.402, 3.874, 8.037], [4.685, 5.792, 8.649], [0.396, 0.261, 6.003], [1.539, 3.485, 10.365], [5.31, 3.663, 13.893], [2.661, 4.949, 5.569], [9.754, 5.168, 8.942], [0.123, 4.007, 5.77], [0.286, 3.236, 12.625], [10.377, 5.688, 15.631], [6.052, 5.336, 11.89], [7.546, 7.165, 10.339], [7.172, 8.71, 6.451], [0.455, 4.221, 11.359], [5.954, 6.134, 14.497], [8.358, 9.813, 6.082], [4.127, 9.036, 5.957], [3.829, 6.07, 5.875], [2.122, 2.226, 5.575], [6.125, 6.755, 11.019], [5.758, 0.738, 10.307], [5.762, 9.239, 5.785], [9.212, 9.051, 9.649], [0.412, 1.819, 19.765], [7.416, 3.298, 18.269], [2.106, 9.862, 17.977], [3.88, 9.463, 22.187], [0.379, 5.582, 23.667], [2.128, 1.626, 23.29], [3.908, 8.599, 18.367], [7.376, 4.219, 22.197], [5.606, 5.928, 19.699], [2.129, 6.878, 23.295], [9.119, 5.629, 21.715], [7.381, 8.026, 23.722], [9.116, 0.378, 21.704], [0.378, 8.024, 23.717], [5.61, 9.871, 18.07], [0.378, 4.216, 22.192], [7.152, 8.662, 16.216], [2.266, 7.388, 18.072], [7.47, 1.789, 19.755], [5.631, 8.348, 21.906], [9.008, 4.707, 18.18], [2.127, 5.628, 21.712], [0.4, 4.525, 20.023], [0.406, 8.398, 18.281], [7.376, 2.774, 23.719], [7.378, 9.465, 22.187], [9.125, 3.102, 21.903], [9.057, 6.023, 19.646], [9.128, 8.348, 21.903], [0.377, 9.464, 22.188], [7.373, 0.332, 23.661], [3.746, 1.743, 19.693], [7.218, 8.456, 18.236], [0.416, 7.002, 19.776], [9.124, 1.628, 23.289], [5.627, 3.102, 21.906], [2.043, 0.625, 19.576], [5.63, 5.63, 21.713], [3.852, 9.769, 20.034], [7.511, 9.784, 19.829], [0.26, 3.426, 18.302], [0.325, 4.28, 16.385], [3.88, 0.329, 23.66], [2.13, 3.099, 21.9], [0.379, 2.772, 23.712], [9.22, 0.683, 19.463], [5.626, 0.379, 21.701], [3.879, 8.023, 23.717], [7.262, 7.071, 19.835], [2.129, 8.349, 21.903], [5.558, 7.2, 17.914], [5.63, 6.878, 23.3], [5.653, 2.115, 18.124], [3.95, 3.262, 18.404], [5.626, 1.624, 23.29], [9.149, 2.182, 17.945], [3.911, 7.063, 19.864], [0.37, 0.331, 23.66], [5.703, 0.708, 19.579], [8.841, 5.762, 15.243], [2.178, 5.916, 19.606], [9.039, 7.6, 18.208], [3.896, 4.484, 20.081], [0.378, 9.701, 20.025], [7.375, 5.582, 23.677], [9.127, 6.879, 23.299], [3.875, 2.771, 23.719], [3.878, 4.215, 22.194], [2.125, 0.376, 21.707], [5.56, 4.658, 18.148], [3.878, 5.581, 23.669], [4.084, 8.799, 16.229], [0.644, 9.586, 12.464], [1.805, 2.063, 17.557], [4.19, 1.624, 13.079], [5.584, 9.83, 15.378], [2.33, 4.15, 15.813], [3.604, 5.542, 13.13], [1.263, 0.166, 10.922], [9.792, 7.91, 13.938], [2.26, 4.497, 18.113], [0.452, 6.998, 16.431], [6.796, 9.176, 13.722], [5.272, 1.763, 11.468], [1.97, 7.593, 13.573], [7.311, 4.499, 20.053], [6.839, 3.546, 16.181], [9.866, 10.155, 17.708], [0.793, 0.572, 16.343], [7.927, 7.531, 14.617], [5.302, 5.739, 16.389], [2.402, 7.686, 15.77]]}, "structure_after_r2SCAN": {"cell_angstrom": [10.5, 10.5, 29.0], "elements": "O O Si O O O O Si O O O Si O O O Si O Si Si O O O O O O O Si O Si Si O O O Si O O Si O Si O Si O O O O Si O O Si O Si O O O O Si O O Si O O Si Si O O Si Si O Si Si O O O Hf O Hf O Hf Hf Hf Hf Hf O O O O O Hf O O O O O O O Hf O Hf O Hf O Hf O O Hf O Hf O Hf O O O Hf O O O O Hf O O O O O Hf O Hf Hf O O O Hf O Hf O O O O Hf O Hf O O O O O O Sc Sc Sc O In O O O O O O O O O In In Sc In", "tags": "01110110011110011111010011011001010100000110011000001100011110110000110111122212122222121112121122212221112212111122212212121121121111112222212111111111111111111111", "positions_angstrom": [[8.967, 6.445, 8.321], [5.469, 7.632, 12.17], [2.176, 6.014, 13.07], [5.036, 6.814, 9.809], [9.405, 0.626, 8.207], [1.369, 9.347, 15.054], [9.624, 4.694, 10.538], [9.169, 3.607, 6.452], [5.308, 5.463, 5.494], [5.563, 1.394, 14.963], [7.328, 0.776, 9.747], [0.8, 8.707, 13.61], [5.828, 9.759, 11.003], [7.286, 8.563, 8.085], [1.901, 3.538, 7.734], [1.37, 2.237, 13.422], [2.278, 1.394, 12.33], [2.055, 4.362, 9.085], [8.876, 0.222, 9.661], [2.689, 9.704, 9.862], [4.008, 9.13, 7.574], [3.627, 4.722, 9.304], [6.119, 5.39, 7.926], [0.86, 5.498, 8.995], [4.625, 10.045, 13.383], [0.477, 1.504, 14.526], [3.455, 10.267, 8.569], [3.663, 5.917, 15.812], [5.697, 9.196, 12.498], [6.698, 5.622, 6.374], [3.082, 10.198, 5.412], [1.339, 5.429, 14.376], [2.336, 0.606, 7.746], [5.748, 2.956, 15.302], [7.866, 4.524, 6.027], [4.441, 3.488, 16.186], [9.377, 0.523, 6.58], [7.292, 7.122, 6.019], [1.704, 3.716, 6.132], [3.676, 7.601, 5.278], [1.979, 0.696, 6.151], [2.686, 2.901, 14.17], [1.317, 5.597, 11.79], [3.804, 6.419, 7.458], [4.608, 0.813, 9.092], [5.357, 5.22, 13.213], [9.86, 0.916, 10.702], [8.884, 2.026, 6.128], [8.414, 7.812, 8.996], [9.402, 3.874, 8.037], [4.685, 5.792, 8.649], [0.396, 0.261, 6.003], [1.533, 3.456, 10.33], [5.44, 3.657, 13.799], [2.661, 4.949, 5.569], [9.754, 5.168, 8.942], [0.123, 4.007, 5.77], [0.371, 3.281, 12.63], [10.553, 5.7, 15.528], [6.125, 5.315, 11.774], [7.569, 7.176, 10.331], [7.172, 8.71, 6.451], [0.494, 4.236, 11.337], [6.134, 6.114, 14.36], [8.358, 9.813, 6.082], [4.127, 9.036, 5.957], [3.829, 6.07, 5.875], [2.122, 2.226, 5.575], [6.143, 6.759, 10.971], [5.774, 0.721, 10.276], [5.762, 9.239, 5.785], [9.214, 9.054, 9.646], [0.624, 1.847, 19.642], [7.628, 3.323, 18.142], [2.327, 9.899, 17.838], [4.115, 9.506, 22.049], [0.614, 5.625, 23.529], [2.362, 1.67, 23.152], [4.133, 8.627, 18.226], [7.611, 4.262, 22.059], [5.83, 5.964, 19.562], [2.364, 6.922, 23.157], [9.354, 5.673, 21.578], [7.616, 8.07, 23.584], [9.351, 0.422, 21.566], [0.613, 8.068, 23.58], [5.841, 9.913, 17.912], [0.613, 4.259, 22.054], [7.378, 8.666, 16.086], [2.493, 7.417, 17.943], [7.685, 1.821, 19.625], [5.866, 8.392, 21.768], [9.228, 4.734, 18.053], [2.362, 5.672, 21.574], [0.627, 4.561, 19.887], [0.625, 8.408, 18.147], [7.611, 2.817, 23.582], [7.613, 9.508, 22.049], [9.36, 3.146, 21.766], [9.279, 6.055, 19.511], [9.362, 8.392, 21.765], [0.612, 9.507, 22.051], [7.608, 0.375, 23.524], [3.951, 1.781, 19.57], [7.445, 8.483, 18.103], [0.644, 7.032, 19.642], [9.359, 1.672, 23.152], [5.862, 3.146, 21.768], [2.26, 0.66, 19.444], [5.865, 5.674, 21.576], [4.093, 9.808, 19.888], [7.73, 9.815, 19.703], [0.47, 3.446, 18.179], [0.519, 4.281, 16.262], [4.115, 0.372, 23.522], [2.365, 3.143, 21.763], [0.614, 2.816, 23.575], [9.434, 0.71, 19.338], [5.86, 0.423, 21.564], [4.114, 8.067, 23.58], [7.484, 7.106, 19.7], [2.364, 8.393, 21.765], [5.783, 7.233, 17.781], [5.865, 6.921, 23.162], [5.861, 2.153, 18.019], [4.162, 3.294, 18.284], [5.861, 1.668, 23.152], [9.357, 2.202, 17.819], [4.138, 7.104, 19.731], [0.605, 0.375, 23.522], [5.914, 0.734, 19.443], [9.01, 5.769, 15.163], [2.406, 5.949, 19.468], [9.261, 7.623, 18.091], [4.126, 4.526, 19.949], [0.611, 9.732, 19.897], [7.61, 5.626, 23.54], [9.362, 6.923, 23.161], [4.11, 2.815, 23.582], [4.113, 4.259, 22.056], [2.36, 0.42, 21.569], [5.78, 4.686, 18.017], [4.113, 5.625, 23.531], [4.284, 8.806, 16.107], [0.744, 9.584, 12.353], [2.016, 2.085, 17.444], [4.258, 1.596, 13.051], [5.794, 9.838, 15.294], [2.528, 4.193, 15.712], [3.725, 5.506, 13.038], [1.275, 0.246, 10.836], [9.999, 7.825, 13.822], [2.476, 4.535, 17.977], [0.658, 6.986, 16.349], [6.919, 9.132, 13.6], [5.317, 1.742, 11.446], [2.154, 7.61, 13.431], [7.533, 4.535, 19.918], [7.024, 3.562, 16.058], [10.071, 10.174, 17.596], [1.004, 0.577, 16.24], [8.106, 7.524, 14.465], [5.531, 5.76, 16.265], [2.605, 7.693, 15.631]]}, "run_times": ["melt and quench of 2 cells with the learned potential PET-MAD, 64 runs (164 atoms): 2,557 to 7,213 s each on 4 vCPUs (AMD EPYC, Intel Xeon).", "r²SCAN relaxation, 128 runs (164 atoms): 101 to 719 s each on 16 vCPUs (AMD EPYC, Intel Xeon).", "HSE06 single point, 4 runs (164 atoms): 594 to 761 s each on 16 vCPUs (AMD EPYC, Intel Xeon)."]}